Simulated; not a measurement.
{"property": "binding of a point defect to a dislocation", "host": "BN", "host_structure": "zinc-blende", "dislocation": "perfect screw dislocation", "burgers_vector": "1/2⟨110⟩, 2.55 Å long", "line": "⟨110⟩", "form": "another bonding, which relaxed from the start 'shuffle set, in the middle of a six-membered ring' (rings as seen along the line)", "defect": "V in place of B", "series": ["Substitutes for B, and its vacancy, at the perfect screw dislocation (glide set) in c-BN, by defect", "V in place of B at the dislocations of c-BN, by dislocation"], "definition": "The defect's energy in the perfect crystal less that at its best place found at the core, each over the same cell without it, so that a positive value means attraction. The defect is defined by the atoms added and removed, and may take any shape. The main value has the Fermi level at the middle of each method's own gap, and on each side the charge that HSE06 makes stable there, among those found. The cores' own bands keep their filling.", "cell": "A periodic cell of 576 atoms, 10.2 Å long along the line, has two straight dislocations of opposite sign. Each lies 13 Å from the nearest other, and the cell was strained to cancel its mean stress, except along the line. They were begun undissociated, and the cell is too small for widely split partials. One dislocation takes the defect.", "method": "Plane-wave PAW DFT in our DFT code, at 0 K, with no vibrations or spin–orbit coupling. Every run has a cutoff of 330 eV (the middle of its fade, and below the program's default for many elements) and Gaussian smearing of 0.01 eV. r²SCAN relaxed the structures, at its own lattice. The values in HSE06 and a dielectric-dependent r²SCAN hybrid (22.4% exact exchange, which is 1/ε∞ in r²SCAN) are single points on those. Each supercell's energy follows our DFT code's search for lower electronic states, magnetic ones included. The reference is a perfect supercell of 576 atoms with the same length along the line. Forces are under 0.02 eV/Å, at the k-point (¼, ¼, ¼). Charged cells have Kumagai and Oba's correction, with r²SCAN's static permittivity (a mean of 6.9), and the two cells are aligned by the potential at the atoms farthest from the cores. A charge counts only where our own test finds its carriers bound to the defect, and not spread through the cell or along a core. A carrier that only a hybrid's own relaxation would trap is missed.", "search": "At the core the learned potential PET-OMat made 53 relaxations, from unlike sites and from random leaps. At each charge of the main search another learned potential relaxed 29 starts. DFT relaxed 12 structures: the lowest of those and some sites picked for their strain or bonding, and at other charges its own lowest. The perfect crystal was searched likewise, with 5 in DFT.", "known_errors": "This kind of calculation missed its small check against measurements. In Si, r²SCAN binds neutral O 44% and neutral B 90% more strongly than measured, and neutral Au 53% more weakly, though measurements average over sites. A weaker check of sites, mostly against images of nitride alloys, passed with 9 of 10: in eight cases in GaN, AlN and diamond (four from one experiment) r²SCAN puts the solute on the observed side of the core, as its size alone would, and in GaN it picks the dislocation that gathers more Al, but not the one that gathers more Mg. Binding energies in other hosts, and the charge levels, are unchecked. In 15 repeats, a cell with 1.8 times the atoms changed r²SCAN's binding by 0.025 eV (3%) on average, and by up to 0.08 eV (20%) for a charged dopant in GaAs. In 5, a longer line changed it by 0.016 eV (1%) on average. In 29 random cases, two searches from different seeds, one twice as wide and neither with exchanges of atoms, gave main values within 0.05 eV in 25. For a vacancy and an interstitial in SiC they differed by 0.6 and 0.7 eV (19 and 66%). In 6 cases the energy at some charge differed by over 0.1 eV, so the other charges and the levels are less sure. On 67 bindings in 14 semiconductors, r²SCAN in VASP differed by 0.024 eV (2%) on average, and at most by 0.18 eV (43%), for Cu in InP. That leaves out five in which VASP ended in another spin state, and those in which it gave no value. In 58 tests of r²SCAN, PBEsol and RPBE on small cells, these settings gave forces within 0.5% of those at 600 eV with the default cores.", "charge": {"at_the_core": 0, "in_the_perfect_crystal": 0}, "binding_energy_eV": {"r²SCAN": 2.03, "HSE06": 2.04, "dielectric-dependent r²SCAN hybrid": 2.06}, "agreement": "All find attraction. They span 0.03 eV, or 1% of their mean size.", "by_charge": {"+2": {"r²SCAN at the core": "not calculated", "r²SCAN in the perfect crystal": "4 N at 1.75 Å, 0.0 μB"}, "+1": {"r²SCAN at the core": "4 N at 1.73–1.89 Å, 1.0 μB", "r²SCAN in the perfect crystal": "4 N at 1.78 Å, 1.0 μB", "binding_eV": {"r²SCAN": 2.28, "HSE06": 2.22}}, "0": {"r²SCAN at the core": "4 N at 1.81–1.91 Å, 2.0 μB", "r²SCAN in the perfect crystal": "4 N at 1.82 Å, 2.0 μB", "binding_eV": {"r²SCAN": 2.03, "HSE06": 2.04}}, "−1": {"r²SCAN at the core": "4 N at 1.70–2.06 Å, 1.0 μB", "r²SCAN in the perfect crystal": "4 N at 1.84–1.86 Å, 3.0 μB", "binding_eV": {"r²SCAN": 3.65, "HSE06": 3.34}}, "−2": {"r²SCAN at the core": "6 N + 2 B at 1.89–2.35 Å, 2.0 μB", "r²SCAN in the perfect crystal": "leaves electrons in a band"}}, "charge_levels": {"about": "Transitions between the charges that count, in eV above the perfect crystal's valence edge, so with no shallow, hydrogen-like ones. HSE06 has only the charges that r²SCAN makes stable in or near its gap, at the core or in the crystal. The core's are given only within the window in which the clean core stays neutral, as judged by the clean array's bands and by opening or forming a bond to trap two carriers, with like trials of one.", "r²SCAN": {"crystal's_gap": 5.0, "in_the_perfect_crystal": {"+2/+1": 0.09, "+1/0": 1.58, "0/−1": 4.9}, "window": [1.66, 3.68], "at_the_core": {"+1/0": 1.83, "0/−1": 3.28, "−1/−2": 3.58}, "binding_eV_with_the_Fermi_level_at_the_window's_ends": [2.2, 2.54]}, "HSE06": {"crystal's_gap": 5.79, "in_the_perfect_crystal": {"+2/+1": 0.23, "+1/0": 1.92, "0/−1": 5.47}, "window": [1.71, 4.51], "at_the_core": {"+1/0": 2.09, "0/−2": 4.06}, "binding_eV_with_the_Fermi_level_at_the_window's_ends": [2.22, 2.95]}}, "by_place": {"about": "r²SCAN's binding at each unlike place that it relaxed, with the charge 0 there and in the perfect crystal.", "columns": ["x from the core's middle (Å)", "y", "the clean site's volume (% over the crystal's)", "nearest atoms", "binding (eV)"], "rows": [[1.0, 2.2, 4.6, "4 N at 1.81–1.91 Å", 2.03], [1.8, 0.4, 1.1, "4 N at 1.77–1.91 Å", 1.57], [-0.6, 0.0, 11.2, "3 N + 1 B at 1.67–2.05 Å", 1.43], [-2.5, 0.4, -1.1, "4 N at 1.83–1.88 Å", 1.07], [6.4, -6.0, 0.3, "4 N at 1.82–1.83 Å", 0.13, "between the dislocations"]]}, "structures_in_r²SCAN": {"about": "Of the main states. Atoms are given in Å from the guest, with z along the line, and at the core y normal to {111}. The crystal's nearest neighbours are 1.56 Å apart. A Löwdin charge depends on its basis, and suits only a comparison of the two places.", "clean_core": {"period_ang": 2.55, "in_5.11_ang_of_line": {"rings_of_3_4_5_or_7_atoms": {}, "atoms_without_their_four_usual_neighbours": {"B bonded to 3 N": 2, "N bonded to 3 B": 2}}, "shortest_and_longest_bonds_ang": {"B–N": [1.35, 1.72]}, "least_and_greatest_bond_angle_deg": [99, 122]}, "at_the_core": {"ang_from_the_core's_middle": 2.4, "clean_site's_Voronoi_volume_percent_over_the_crystal's": 4.6, "clean_site's_neighbours": {"N": 4}, "electron's_potential_energy_at_the_clean_site_over_the_far_atoms'_eV": -0.28, "nearest_atoms": "4 N at 1.81–1.91 Å", "ang_off_its_site": 0.33, "host_atoms_that_moved_over_0.3_bonds": 0, "Lowdin_charge_e": 1.16, "moment_added_to_the_cell_muB": 2.0, "guest's_Hirshfeld_moment_muB": 1.63, "atoms": ["V 0.00 0.00 0.00", "N 0.91 -0.43 1.51", "N 1.06 -0.54 -1.44", "N -1.70 -0.37 0.73", "N 0.05 1.87 0.36", "B -2.29 0.23 -0.54", "N -1.41 -0.33 -1.91", "B 0.19 0.11 -2.39", "B 0.94 -1.99 1.08", "B -0.70 2.30 -0.84", "B -1.61 -1.82 0.92", "N -0.44 -2.53 0.81", "B 2.33 0.14 1.37", "B 2.41 0.10 -1.28", "B 1.55 2.25 0.23", "B 1.01 -2.06 -1.59", "N 0.10 1.69 -2.25"]}, "in_the_perfect_crystal": {"nearest_atoms": "4 N at 1.82 Å", "ang_off_its_site": 0.01, "host_atoms_that_moved_over_0.3_bonds": 0, "Lowdin_charge_e": 1.09, "moment_added_to_the_cell_muB": 2.0, "guest's_Hirshfeld_moment_muB": 1.65, "relaxation_volume_from_the_cell's_pressure_ang3": 11.0, "atoms": ["V 0.00 0.00 0.00", "N 0.01 1.82 0.00", "N -1.72 -0.61 0.00", "N 0.87 -0.61 1.48", "N 0.87 -0.61 -1.48", "B 0.03 -0.02 2.60", "B 0.03 -0.02 -2.60", "B -2.27 -0.02 1.29", "B -2.27 -0.02 -1.29", "B -0.74 2.15 -1.29", "B -0.74 2.15 1.29", "B 1.50 2.15 0.00", "B -1.52 -2.13 0.00", "B 2.26 -0.02 1.32", "B 2.26 -0.02 -1.32", "B 0.77 -2.13 1.32", "B 0.77 -2.13 -1.32"]}}, "run_times": ["r²SCAN relaxation of the host alone in the dipole's cell, with a search for lower electronic states, in our DFT code (576 atoms): 15 s on one H100.", "a search of a defect's sites and shapes, with the learned potential PET-OMat, 2 runs (576 atoms): 459 to 574 s each on 16 vCPUs (AMD EPYC).", "r²SCAN relaxation of the defect in the dipole's cell, with a search for lower electronic states, in our DFT code, 12 runs (576 atoms): 22 to 43 s each on one H100.", "relaxations with a learned potential, and not DFT, 10 runs (576 atoms): 4 to 17 s each on one shared H100.", "r²SCAN relaxation of the host after the guest has left, in the dipole's cell, with a search for lower electronic states, in our DFT code, 2 runs (576 atoms): 16 to 18 s each on one H100.", "HSE06 single point of the defect in the dipole's cell, with a search for lower electronic states, in our DFT code, 4 runs (576 atoms): 30 to 58 s each on one H100.", "HSE06 single point of the host alone in the dipole's cell, with a search for lower electronic states, in our DFT code (576 atoms): 22 s on one H100.", "r²SCAN relaxation of carriers that the clean core traps, in the dipole's cell, with a search for lower electronic states, in our DFT code, 8 runs (576 atoms): 23 to 86 s each on one H100.", "HSE06 single point of carriers that the clean core traps, in the dipole's cell, with a search for lower electronic states, in our DFT code (576 atoms): 24 s on one H100.", "dielectric-dependent r²SCAN hybrid single point of the defect in the dipole's cell, with a search for lower electronic states, in our DFT code (576 atoms): 67 s on one H100.", "dielectric-dependent r²SCAN hybrid single point of the host alone in the dipole's cell, with a search for lower electronic states, in our DFT code (576 atoms): 36 s on one H100.", "r²SCAN relaxation of the host alone in the perfect supercell, with a search for lower electronic states, in our DFT code (576 atoms): 13 s on one H100.", "r²SCAN relaxation of the defect in the perfect supercell, with a search for lower electronic states, in our DFT code, 5 runs (576 atoms): 20 to 56 s each on one H100.", "HSE06 single point of the defect in the perfect supercell, with a search for lower electronic states, in our DFT code, 4 runs (576 atoms): 29 to 76 s each on one H100.", "HSE06 single point of the host alone in the perfect supercell, with a search for lower electronic states, in our DFT code (576 atoms): 31 s on one H100.", "dielectric-dependent r²SCAN hybrid single point of the defect in the perfect supercell, with a search for lower electronic states, in our DFT code (576 atoms): 34 s on one H100.", "dielectric-dependent r²SCAN hybrid single point of the host alone in the perfect supercell, with a search for lower electronic states, in our DFT code (576 atoms): 41 s on one H100."]}